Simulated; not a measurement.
{"formula": "Ra2UO3N", "space_group": "Immm", "property": "effective masses", "method": {"name": "r²SCAN without spin–orbit coupling or phonons, as the bare bands' conductivity masses, averaged over each edge's carriers at 300 K", "program": "The DFT code and BoltzTraP2 26.3.1"}, "notes": ["A carrier's mass is the harmonic mean over directions.", "The distance to the next band is the least at one k-point, among the states within 0.1 eV of the edge.", "The moments are held in their order, which a real crystal may have lost at 300 K. Another order, even of nearly the same energy, can halve or double a heavy mass.", "Values are capped at 50 mₑ. A heavier mass is only rough, and the interpolation's noise can make it far too light.", "In reality an actinide's 5f bands are much changed by spin–orbit coupling and by correlation, which are left out, so the figures for any edge that is made of them are only a rough guide.", "The remaining notes are on the crystal's structure and ground state.", "Nearly all the compounds of Ra from which the hull is built are copies of like elements' compounds, so a missing competing phase is likelier than usual.", "A partly filled 5f shell has several states in r²SCAN, and a calculation can end in one that is up to 0.1 eV per atom above the lowest, with another gap and another ranking of the magnetic orders.", "The ground state's moments on uranium are the spins alone, without the orbital moments that spin–orbit coupling brings. The real moments on uranium, and their order, may be quite different, or they may vanish.", "r²SCAN puts the filled 5f levels of uranium too high and the empty ones too low, so the real gap may be much wider than r²SCAN's, as it was by 1.5 to 2 eV in our tests of three dioxides.", "With spin–orbit coupling a gap in r²SCAN is usually too narrow, so it needn't be nearer the real one than the gap without.", "r²SCAN can choose the wrong magnetic order, or give one to a crystal that really has none."], "caution": "Some of these results are doubtful; see the notes after them.", "structure": {"cell": {"a": 4.341, "b": 4.466, "c": 14.029}, "sites": [["Ra", "4i", 0, 0, 0.353], ["U", "2a", 0, 0, 0], ["O", "2d", 0.5, 0, 0.5], ["O", "4i", 0, 0, 0.1563], ["N", "2b", 0, 0.5, 0.5]], "relaxed_in": "r²SCAN", "starting_structure": "a guess, made by putting other elements into another crystal's structure, with its cell estimated from like compounds, by learned potentials and a fit to DFT's volumes"}, "values": {"electron_mass_mₑ": 0.98, "electron_masses_by_direction_mₑ": {"along b": 0.87, "along a": 0.94, "along c": 1.1}, "electron_density_of_states_mass_mₑ": 1.4, "effective_density_of_conduction_states_at_300_K_per_cm3": 4.3e+19, "distance_to_the_next_conduction_band_of_its_spin_eV": 0.06, "hole_mass_mₑ": "over 50", "hole_masses_by_direction_mₑ": {"along a": "over 50", "along b": "over 50", "along c": "over 50"}, "hole_density_of_states_mass_mₑ": 32, "effective_density_of_valence_states_at_300_K_per_cm3": 4.5e+21, "distance_to_the_next_valence_band_of_its_spin_eV": 0.78}, "ground_state": {"method": "r²SCAN", "program": "dft", "energy_above_hull_meV_per_atom": 0, "magnetic_order": "antiferromagnetic"}, "notes_on_the_results": {"notes": ["Holes: 140 mₑ along a, 140 along b and 1600 along c, with a harmonic mean of 200. Their density-of-states mass, with all bands and valleys, is 31.8 mₑ. At the edge's own wavevector, the next band of its spin lies 1.02 eV lower. Among the states within 0.1 eV of the edge, that vertical distance falls to about 0.78 eV.", "The gap of these bands, 1.41 eV, is well under HSE06's, 3.15, so their edges may be other states than the real ones, or have other shapes.", "The magnetic cell is twice as large as the crystal's primitive cell. That folds the bands, so the next band can be the same one, brought from another wavevector."], "on_the_method": {"known_error": "We have no test on magnets or on bands as narrow as its holes', whose masses depend strongly on the functional, and whose real carriers often hop as small polarons."}}, "run_times": {"this_property": ["r²SCAN single point with band energies, 5 runs (14 atoms, 144 k-points, spin-polarised): from 53 s (bands at 64 k-points) to 2.1 min (bands at 320 k-points) on 16 vCPUs (Intel Xeon), summing to 8.3 min.", "BoltzTraP2, band interpolation and Boltzmann transport (14 atoms, 12 bands, 414 irreducible k-points): 6 s on 4 vCPUs (Intel Xeon).", "Together these used 2.2 vCPU-hours."]}}